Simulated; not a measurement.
{"formula": "SrMg3SiN4", "space_group": "I4_1/a", "property": "point defect", "of": {"defect": "P on Si's site"}, "method": {"name": "r²SCAN supercell at one k-point, searched from several starting structures in PBEsol, relaxed in VASP, given its energies by single points in our DFT code, corrected for its size, and set against HSE06's band edges", "program": "VASP 6.6.1 for the supercells' structures, with our DFT code for their energies, our DFT code for the band edges and the permittivity, and pydefect 0.10.1 for the correction", "known_error": "Twenty donors' levels were 0.15 eV from measured ones on average, but the seven deeper than 0.1 eV were 0.4 off and the worst 1.4; formation energies were 0.5 eV off for Schottky and Frenkel pairs, nearly all in halides, and a like calculation of neutral oxygen vacancies was 0.8 eV off. All those tests but the oxygen vacancies' had VASP's energies for the supercells, and not our DFT code's. The cells weren't relaxed again in our DFT code, which would usually change the energies only slightly. A capture's relaxation and emission peak are more sensitive to that."}, "notes": ["Charges from +1 to −1 were calculated, in a supercell of 72 atoms whose images lie 10.6 Å apart. There, at one mean-value k-point, away from Γ, VASP relaxed eleven defect structures with PBEsol, and then, with r²SCAN, the best at each charge that the defect held. A relaxation stops, often at its first step in the second functional, once it is predicted to gain under 4 meV more in the first or 8 meV in the second, and that gain is counted. One that runs out of steps may have up to 50 meV left. The size correction (after Kumagai and Oba) uses a static permittivity of 16.7 to 17.1 by axis.", "The remaining notes are on the crystal's structure and ground state.", "The gap in r²SCAN is typically 20 to 30% too narrow, by our tests."], "caution": "Some of these results are doubtful; see the notes after them.", "structure": {"origin_choice": 2, "cell": {"a": 11.519, "c": 13.543}, "sites": [["Sr", "16f", 0.2393, 0.0113, 0.3248], ["Mg", "16f", 0.0032, 0.3898, 0.8204], ["Mg", "16f", 0.0213, 0.4104, 0.5604], ["Mg", "16f", 0.0264, 0.4044, 0.0621], ["Si", "16f", 0.0358, 0.427, 0.3064], ["N", "16f", 0.0436, 0.096, 0.4171], ["N", "16f", 0.0531, 0.0767, 0.2001], ["N", "16f", 0.0804, 0.0749, 0.6856], ["N", "16f", 0.0934, 0.086, 0.9485]], "relaxed_in": "r²SCAN", "starting_structure": "a measured one from the Crystallography Open Database"}, "values": {"host_band_gap_eV": 3.76, "stable_charges": [1, 0, -1], "transition_levels": [{"charges": "+1/0", "above_valence_band_eV": 3.41, "below_conduction_band_eV": 0.35}, {"charges": "0/-1", "above_valence_band_eV": 3.74, "below_conduction_band_eV": 0.02}], "formation_energy_with_fermi_level_at_valence_band_top_eV": {"+1": -2.12, "0": 1.3, "-1": 5.03}, "formation_energy_with_fermi_level_in_mid_gap_eV": -0.23, "growth_for_these_energies": {"favours_the_defect": "most", "chemical_potentials_from_elements_at_0_K_eV": {"P": -1.72, "Si": -2.69}, "in_equilibrium_with": ["solid Mg₃N₂ from the Materials Project", "solid Mg₂PN₃ from the Materials Project", "solid Sr₂MgP₂ from OQMD", "solid Sr₂PN₃ (structure by analogy)"]}, "unpaired_electrons": {"+1": 0, "0": 1, "-1": 0}, "capture_of_a_carrier": {"charge_before": 0, "captures": "hole", "zero_phonon_line_eV": 3.41, "relaxation_energy_eV": 1.01, "mean_phonon_energy_meV": 62, "huang_rhys_factor": null, "classical_barrier_to_nonradiative_capture_eV": null, "emission_peak_if_radiative_eV": 2.41, "emission_width_at_300_K_eV": 0.64}}, "ground_state": {"method": "r²SCAN", "program": "our DFT code", "energy_above_hull_meV_per_atom": 0, "magnetic_order": "none"}, "notes_on_the_results": {"notes": ["Aligned by the mean electrostatic potential, HSE06's valence-band top lies 0.59 eV below r²SCAN's, and its conduction-band bottom level with r²SCAN's, whose gap is 3.17 eV with the supercell's settings. Unless it is said below, a deep level stays put while those edges move, so its depth changes by that edge's shift.", "The formation energies and levels are from single points in our DFT code with r²SCAN, at the same k-point, on the structures that VASP relaxed: the perfect cell's and the defect's at charges of +1, 0 and −1. The elements' energies are our DFT code's too, as the chemical potentials are. The structures, the spins, the orbitals that decide which states count and the relaxation that follows a capture are VASP's. So are r²SCAN's own gap and band edges above, and the energy by which the perfect crystal traps a carrier, which therefore compares only roughly with the energies here.", "At a charge of +1, it has 4 N at 1.68 Å, where Si had 4 N at 1.77 Å. At a charge of 0, with one unpaired electron and 53% of the atoms' spin on four N, it has 4 N at 1.67 Å, where Si had 4 N at 1.77 Å. At a charge of −1, it has 4 N at 1.65 to 1.68 Å, where Si had 4 N at 1.77 Å.", "At a charge of 0 the defect can capture a hole from the valence-band top, which frees 3.41 eV. The atoms then move, by 2.0 amu^½ Å in mass-weighted distance, and give 1.01 eV to phonons, so the emission peaks at 2.41 eV. Of that relaxation, 0.20 eV is the correction for the cell's size, mostly for the ions' polarisation beyond it. The motion and its forces are only those within the cell. By the forces that set off that motion, the phonons' mean energy is 62 meV. That makes the band 0.59 eV wide at half its height in the cold, and 0.64 eV at 300 K. The classical barrier to capture and the Huang–Rhys factor are too sensitive to the small forces that were left on the initial structure to be given. Any error in HSE06's gap passes into these energies. Stiff modes rule the phonons' mean energy, so a Huang–Rhys factor made from it would be a lower bound. The hole is taken from its band's edge, though by this method it first traps itself in this crystal, by perhaps 0.16 eV, which would lower the zero-phonon line by as much. In our tests in GaN, this method's emission peaks were 0.15 to 0.9 eV too low.", "N₂ is taken as no richer than at 1000 K and 1 bar, and all else is at 0 K. With the Fermi level less than 2.12 eV above the valence-band top its energy is below zero, so it would form until it had pushed the Fermi level back.", "The level (0/−1) lies so near the conduction-band bottom that the charge −1 may not be stable. Only the nearest neighbours are listed, so longer bonds may be left out. HSE06 often makes so wide a gap too narrow, by a few tenths of an eV or, in the widest, by over 2 eV, so levels may lie further from one edge or both than is given, and one just inside the true gap may be missed. The edges' error also passes into the formation energies of charged states, and of those with a shallow or localised carrier."]}, "run_times": {"this_property": ["Our DFT code, r²SCAN single point, 5 runs (72 atoms): from 18 s (1 k-point, charged cell) to 56 s (1 k-point, spin-polarised) on 4 vCPUs (Intel Xeon), summing to 3.2 min.", "Our DFT code, HSE06 single point with band energies (72 atoms, 2×2×2 k-mesh, bands at 2 k-points): 3.5 min on 32 vCPUs (AMD EPYC).", "Our DFT code, r²SCAN single point with band energies (72 atoms, 3×3×3 k-mesh, bands at 4 k-points): 13 s on 16 vCPUs (AMD EPYC).", "Our DFT code, r²SCAN DFPT Γ-point phonons, permittivity and Born charges with their ground state (72 atoms, 16 k-points, further k-points of its own for the field's response): 5.7 min on 16 vCPUs (AMD EPYC).", "pydefect, finite-size charge corrections, 12 runs: 2 to 3 s each on 4 vCPUs (AMD EPYC), summing to 31 s.", "Its runs, timed or not, include those on the perfect crystal, and any on an element, but not those behind its hull of competing phases."]}}